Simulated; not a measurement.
{"formula": "La2RuZn2", "space_group": "C2/m", "property": "plasma frequency and Fermi velocity", "method": {"name": "r²SCAN", "program": "The DFT code and BoltzTraP2 26.3.1", "known_error": "In our tests on 28 metals, its plasma frequencies missed the measured ones by 13% in the median and were mostly too high, most of all in the magnets Fe and FeSn, at 1.7 and 2.6 times the measured."}, "notes": ["BoltzTraP2 interpolated the bands from 614 irreducible k-points. The sums over the Fermi surface are at 300 K, without spin–orbit coupling. The plasma frequency is Drude's, unscreened. All electrons are taken to have one mean free path λ, which isn't calculated. Correlations that make electrons heavier are left out."], "values": {"plasma_frequency_eV": 2.64, "rms_fermi_velocity_1e5_m_per_s": 3.08, "resistivity_times_mean_free_path_1e-16_ohm_m2": 23.3, "lowest_plasma_frequency_eV": 2.24, "highest_plasma_frequency_eV": 3.13, "resistivity_times_mean_free_path_along_best_axis_1e-16_ohm_m2": 17.5, "resistivity_times_mean_free_path_along_worst_axis_1e-16_ohm_m2": 30.6}, "structure": {"cell": {"a": 11.207, "b": 3.953, "c": 11.311, "beta": 109.52}, "sites": [["La", "4i", 0.0057, 0, 0.345], ["La", "4i", 0.1968, 0, 0.1323], ["Ru", "4i", 0.3176, 0, 0.6945], ["Zn", "4i", 0.3095, 0, 0.4489], ["Zn", "4i", 0.4763, 0, 0.1065]], "relaxed_in": "r²SCAN", "starting_structure": "a calculated one from the Open Quantum Materials Database"}, "ground_state": {"method": "r²SCAN", "program": "dft", "energy_above_hull_meV_per_atom": 53, "magnetic_order": "none"}, "notes_on_the_results": {"notes": ["The plasma frequency is 3.13 eV along b, 2.45 along a and 2.24 normal to the ab plane, with a root mean square of 2.64. On their own k-mesh, these sums have 0.66 states per eV and atom at the Fermi level.", "The resistivity times λ is 17.5 × 10⁻¹⁶ Ω m² along b, 25.9 at 2° from a and 30.6 at 2° from the normal to the ab plane, with a harmonic mean of 23.3.", "The remaining notes are on the crystal's structure and ground state.", "Another structure of this formula, one from Alexandria in space group C2/m too but with its atoms arranged differently, lies 5 meV per atom below the crystal."]}, "run_times": {"this_property": ["r²SCAN single point with band energies, 5 runs (10 atoms, 180 k-points): from 11 s (bands at 85 k-points) to 27 s (bands at 320 k-points) on 16 vCPUs (AMD EPYC), summing to 1.7 min.", "BoltzTraP2, band interpolation and Boltzmann transport, 3 runs (10 atoms, 9 bands): from 3 s (85 irreducible k-points) to 5 s (614 irreducible k-points) on 4 vCPUs (Intel Xeon), summing to 12 s.", "Together these used 28 vCPU-minutes."]}}